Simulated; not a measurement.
{"formula": "Be2BrCl3", "space_group": "Cm", "property": "band gap", "method": {"name": "HSE06, without phonons or spin–orbit coupling, but for the values that name the coupling", "program": "dft"}, "notes": ["HSE06's band edges were sought on its k-mesh, at points where the ground state's bands lie at or near their edges, and where its own levels pointed to a narrower gap. So a place that symmetry doesn't fix is usually taken from those bands, and is only rough.", "Coordinates of k are in the reciprocal axes of the conventional cell."], "values": {"band_gap_eV": 7.34, "gap_type": "indirect", "valence_top_at": "near k = (0.32, 0, 0.39)", "conduction_bottom_at": "Γ", "least_direct_gap_eV": 7.46, "least_direct_gap_at": "Γ", "band_gap_with_spin_orbit_eV": 7.32}, "structure": {"cell": {"a": 11.196, "b": 5.278, "c": 5.258, "beta": 117.31}, "sites": [["Be", "4b", 0, 0.2463, 0], ["Br", "2a", 0.3759, 0, 0.6478], ["Cl", "2a", 0.1111, 0, 0.9007], ["Cl", "2a", 0.6098, 0, 0.3085], ["Cl", "2a", 0.8921, 0, 0.1089]], "relaxed_in": "r²SCAN+rVV10", "starting_structure": "a calculated one from the Open Quantum Materials Database"}, "ground_state": {"method": "r²SCAN+rVV10", "program": "dft", "energy_above_hull_meV_per_atom": 14, "band_gap_eV": 6.55, "magnetic_order": "none"}, "notes_on_the_results": {"notes": ["The gap with spin–orbit coupling is HSE06's, less the 0.02 eV that the coupling takes from the gap in r²SCAN on this structure."], "on_the_method": {"known_error": "In our tests on 19 halides to which it gave over 6 eV, HSE06 was 2 eV narrower than the measured gap on average."}}, "run_times": {"this_property": ["HSE06 single point with band energies (6 atoms, 42 k-points, bands at 5 k-points): 8 s on 16 vCPUs (AMD EPYC).", "r²SCAN single point, 2 runs (6 atoms): 3 s (72 k-points) and 6 s (288 k-points) on 4 vCPUs (AMD EPYC).", "r²SCAN single point with band energies, 3 runs (6 atoms, 72 k-points): from 3 s (bands at 10 k-points) to 12 s (bands at 142 k-points) on 4 vCPUs (AMD EPYC), summing to 19 s.", "r²SCAN+SOC single point with band energies (6 atoms, 72 k-points, with a search for the band edges over many further k-points): 12 s on 16 vCPUs (AMD EPYC).", "Together these used 7.2 vCPU-minutes.", "Of these, the runs added for a study of the band edges with spin–orbit coupling (methods run: r²SCAN, r²SCAN+SOC) used 5.1 vCPU-minutes.", "A calculation may also rest on runs that weren't added for it."]}}